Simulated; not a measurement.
{"formula": "Na4IrO4", "space_group": "I4/m", "property": "Mössbauer parameters", "of": {"nucleus": "193Ir"}, "method": {"name": "r²SCAN", "program": "dft", "known_error": "These runs use the DFT code's usual PAW data, as the ground state did."}, "notes": ["The hyperfine field rests on the calculated magnetic order, leaves out its orbital and dipolar parts, which can be as large, and isn't given as a value. It has hardly been tested at this nucleus, and may be several times off.", "Spin–orbit coupling is left out, which can move the gradients at and beside Ir. In our tests it moved some heavy elements' by next to nothing, and Bi's in Bi₂Se₃ by over half.", "The gradients are those of the magnetic state, whose order, uneven filling of the orbitals or slight distortion can give a site a gradient or an asymmetry that the structure's symmetry forbids.", "The gradient at Ir depends on how its open d shell is filled, which spin–orbit coupling, left out here, can change. In our tests on four salts of Fe with nearly degenerate d orbitals, the splittings were mostly 1.6 to 3 times too large.", "The remaining notes are on the crystal's structure and ground state.", "With spin–orbit coupling a gap in r²SCAN is usually too narrow, so it needn't be nearer the real one than the gap without.", "The magnetic orders were compared without spin–orbit coupling, which is strong on Ir, and can change which is lowest.", "r²SCAN can choose the wrong magnetic order, or give one to a crystal that really has none."], "caution": "The crystal's structure or ground state is in some doubt; see the notes after the results.", "values": {"sites": {"Ir": {"isomer_shift_mm_per_s": 1.8, "quadrupole_splitting_mm_per_s": 8.35, "Vzz_1e21_V_per_m2": 54.1, "asymmetry": 0, "Vzz_axis": "along c", "contact_hyperfine_field_T": null}}}, "structure": {"cell": {"a": 7.105, "c": 4.703}, "sites": [["Na", "8h", 0.1966, 0.4085, 0], ["Ir", "2a", 0, 0, 0], ["O", "8h", 0.0846, 0.7441, 0]], "relaxed_in": "r²SCAN", "starting_structure": "a calculated one from the Materials Project"}, "ground_state": {"method": "r²SCAN", "program": "dft", "energy_above_hull_meV_per_atom": 0, "magnetic_order": "antiferromagnetic"}, "notes_on_the_results": {"notes": ["The parameters are for atoms at rest. Velocities are for the γ ray of 73 keV. The splitting has the sign of eQVzz, for the ground level's tabulated quadrupole moment Q of +751 mb (Stone, IAEA, INDC(NDS)-0833, 2021).", "At Ir the calculation gives a contact hyperfine field of size 82.0 T.", "By Löwdin's projections in the DFT code, Ir's d orbitals hold 7.00 electrons, and dxy + dx²−y² − (dxz + dyz)/2 − dz² is −0.76, with z along the axis of Vzz. These counts move charge from anions to cations, so they compare only between sites with like neighbours, and to about 0.03 electron. A positive imbalance makes Vzz more positive, but uneven p orbitals, which aren't counted, often outweigh it.", "The isomer shift is against Ir metal, from the density at the nucleus by a straight line that is fitted to the measured shifts of 7 sites. So few sites make the known error itself unsure, and five of them are complex ions, which we calculated in salts of our own choice.", "The remaining notes are on the crystal's structure and ground state.", "Learned potentials relaxed some other structures of this formula and put them higher, and DFT didn't calculate them, so one may still be lower.", "Without a U, the gap in r²SCAN of a compound with moments on an open d shell can be several times too narrow."]}, "run_times": {"this_property": ["r²SCAN single point with electric field gradients (18 atoms, 160 k-points, spin-polarised): 17 s on 4 vCPUs (Intel Xeon).", "r²SCAN single point (18 atoms, 160 k-points, spin-polarised): 13 s on 16 vCPUs (AMD EPYC).", "Together these used 4.6 vCPU-minutes."]}}